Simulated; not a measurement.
{"formula": "Sr2NpS4", "space_group": "Pbam", "property": "band gap", "method": {"name": "HSE06, without phonons or spin–orbit coupling", "program": "dft", "known_error": "We have no test on such magnets, and in our tests on four magnetic dioxides of actinides HSE06 missed the measured gap by 0.3 eV on average."}, "notes": ["The least direct gap is taken within one spin.", "Spin–orbit coupling, which is left out, splits a partly filled f shell, and may change this gap markedly.", "Coordinates of k are in the reciprocal axes of the conventional cell.", "The remaining notes are on the crystal's structure and ground state.", "A partly filled 5f shell has several states in r²SCAN, and a calculation can end in one that is up to 0.1 eV per atom above the lowest, with another gap and another ranking of the magnetic orders.", "The ground state's moments on neptunium are the spins alone, without the orbital moments that spin–orbit coupling brings. The real moments on neptunium, and their order, may be quite different, or they may vanish.", "r²SCAN puts the filled 5f levels of neptunium too high and the empty ones too low, so the real gap may be much wider than r²SCAN's.", "r²SCAN+rVV10 can choose the wrong magnetic order, or give one to a crystal that really has none."], "caution": "The crystal's structure or ground state is in some doubt; see the notes after the results.", "values": {"band_gap_eV": 2.5, "gap_type": "indirect, but nearly direct", "valence_top_at": "zone-boundary point k = (0.5, 0.5, 0.5)", "conduction_bottom_at": "zone-boundary point k = (0, 0, 0.5)", "least_direct_gap_eV": 2.53, "least_direct_gap_at": "zone-boundary point k = (0.5, 0.5, 0.5)", "band_gap_with_spin_orbit_eV": null}, "structure": {"cell": {"a": 7.338, "b": 12.042, "c": 4.188}, "sites": [["Sr", "4g", 0.0866, 0.3175, 0], ["Np", "2b", 0, 0, 0.5], ["S", "4g", 0.2312, 0.0501, 0], ["S", "4h", 0.1295, 0.7955, 0.5]], "relaxed_in": "r²SCAN+rVV10", "starting_structure": "a calculated one from the Alexandria database"}, "ground_state": {"method": "r²SCAN+rVV10", "program": "dft", "energy_above_hull_meV_per_atom": 30, "band_gap_eV": 0.79, "band_gap_with_spin_orbit_eV": 1.14, "magnetic_order": "ferromagnetic", "kind_of_order_is_decided_in_this_method": false}, "notes_on_the_results": {"notes": ["Both edges belong to the majority spin.", "HSE06 with spin–orbit coupling isn't set up here for magnets. The change that the coupling makes in r²SCAN+rVV10 would leave a gap of 2.85 eV, but what it does to this partly filled shell there needn't hold in HSE06.", "The remaining notes are on the crystal's structure and ground state.", "The magnetic order is undecided, since the lowest states are too close to rank with confidence.", "The gap depends on the order: in r²SCAN+rVV10 and on the same k-points, another state, with opposed spins and no net moment, has a gap that is 0.13 eV wider."]}, "run_times": {"this_property": ["HSE06 single point with band energies, 2 runs (14 atoms, 30 k-points, bands at 7 k-points, spin-polarised): 6.8 to 11 min each on 16 vCPUs (Intel Xeon).", "PBEsol+U single point, 2 runs (14 atoms, 6 k-points, spin-polarised): 17 to 29 s each on 4 vCPUs (Intel Xeon).", "PBEsol+U search for the lowest filling of the orbitals (14 atoms, 6 k-points, spin-polarised, light settings): 2.2 min on 4 vCPUs (Intel Xeon).", "Together these used 5.0 vCPU-hours."]}}